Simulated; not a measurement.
{"formula": "MoPd9Ag2", "space_group": "P4/mmm", "property": "optical response and colour of a metal", "method": {"name": "r²SCAN", "program": "dft", "known_error": "In our tests on 21 metals, its reflectance near 633 nm missed the measured one by 4 percentage points in the median, but by 19 to 28 in copper, TiN and AuAl₂, and in an earlier test by 38 in VN."}, "notes": ["The spectrum is that of independent particles, without local fields or spin–orbit coupling. The free electrons' damping isn't calculated, but taken as 0.1 eV. The transitions between bands are smeared by 0.1 eV, and their lifetimes, which would smooth peaks and dips, are left out.", "A reflectance is a flat surface's at normal incidence, and the colour is that of its mirror reflection in daylight. They and ε are means over polarisations. The film is free-standing and has that mean ε, and the sunlight is AM1.5G. The sphere is far smaller than the wavelength, and a value for a range is a mean over photon energy.", "The lowest plasmon is taken as the first energy at which ε₁ rises through zero with an ε₂ under 2, or under 5 if that zero is sharp. The strongest peak of energy loss can lie far higher."], "values": {"unscreened_plasma_energy_of_free_electrons_eV": 3.52, "least_unscreened_plasma_energy_over_polarisations_eV": 3.24, "polarisation_of_plasmon_and_onset": "across c", "lowest_plasmon_eV": 7.94, "interband_onset_eV": null, "reflectance_percent": {"450 nm": 64, "550 nm": 65, "633 nm": 65, "650 nm": 66}, "permittivity_at_633_nm": {"ε1": -9.2, "ε2": 28}, "interband_ε2": {"0.5 eV": 108, "0.75 eV": 74, "1 eV": 63, "1.25 eV": 46, "1.5 eV": 38, "2 eV": 27, "3 eV": 14, "5 eV": 5.4}, "plasmonic_quality_−ε1/ε2_at_633_nm": 0.33, "colour_CIELAB": {"L*": 85, "a*": 0, "b*": 1, "C*": 1}, "sunlight_absorbed_by_an_opaque_piece_percent": 32, "daylight_through_a_10_nm_film_percent": 16, "width_of_hyperbolic_range_eV": 0.0, "absorption_of_a_small_sphere_in_water_um2_per_um3": {"400 to 700 nm": 12, "700 to 1350 nm": 3.2}, "mean_interband_ε2_from_800_to_2500_nm": 62}, "structure": {"cell": {"a": 3.934, "c": 11.832}, "sites": [["Mo", "1a", 0, 0, 0], ["Pd", "1c", 0.5, 0.5, 0], ["Pd", "2e", 0, 0.5, 0.5], ["Pd", "2h", 0.5, 0.5, 0.3282], ["Pd", "4i", 0, 0.5, 0.1575], ["Ag", "2g", 0, 0, 0.3327]], "relaxed_in": "r²SCAN", "starting_structure": "a calculated one from the Alexandria database"}, "ground_state": {"method": "r²SCAN", "program": "dft", "energy_above_hull_meV_per_atom": 42, "magnetic_order": "none"}, "notes_on_the_results": {"notes": ["The free electrons' plasma energy is 3.52 eV (3.6 across c and 3.2 along c). The plasmon is given for light polarised across c, where the crystal conducts best. With the transitions between bands, the lowest plasmon lies at 7.94 eV, where that polarisation's ε₁ rises through zero and ε₂, with the free electrons' part, is 1.8. By axis, the lowest plasmons are: 7.94 eV across c and none under 8 eV (a zero at 0.72 eV is too damped) along c.", "For light polarised across c, the ε₂ of the transitions between bands is already over 1 at 0.3 eV, the lowest energy that is looked at, so no onset is given. A clear window, in which it stays under 1 just above the plasmon, is looked for only where the plasmon lies under 5 eV.", "The absorption of a small sphere of it in water has no strong, clear peak between 0.5 and 5 eV, but rises to 99 μm² per μm³ by 5 eV. The sphere's plasmon needs ε₁ near −3.5 and a small ε₂.", "From 0.72 eV to 1.01 eV, ε₁ is negative for one polarisation and positive for another, and that is the widest of several such stretches. But to count as hyperbolic it has to be larger in size than ε₂ in both, and no such range is 0.05 eV wide. Within that stretch it comes nearest at 0.80 eV, where ε is −14 + 85i across c and 6.4 + 58i along c."]}, "run_times": {"this_property": ["r²SCAN single point with independent-particle optics (12 atoms, 324 k-points, 162-point k-mesh for the optics, 215 bands, k·p interpolation between the k-points): 7.0 min on 4 vCPUs (Intel Xeon)."]}}